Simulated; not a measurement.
{"formula": "Sr7CaMnTi7O24", "space_group": "R3m", "property": "magnetic ground state among collinear orders", "method": {"name": "r²SCAN+U (U = 1.7 eV on Mn and 1.4 eV on Ti)", "program": "dft", "known_error": "On oxides and halides with a U in our tests, it told rightly whether a magnet has a net moment or is an antiferromagnet in 158 of 184, missed measured ordered moments by 0.3 μB on average, and gave an order to 10 of 11 that really have none. Its competing phases and elements may have used any of our builds. Put on one zero, their energies agreed within 0.13 meV per atom in nine of ten, but about one magnetic run in fifty ended in another state."}, "notes": ["The moments are spins alone, and a site's is that within a sphere whose radius is about 0.4 of its atom's shortest bond.", "In our tests on oxides, the gap in r²SCAN with a U missed measured ones by 0.5 eV on average, and was about as often too wide as too narrow."], "caution": "Some of these results are doubtful; see the notes after them.", "structure": {"cell": {"a": 11.001, "c": 13.478}, "sites": [["Sr", "3a", 0, 0, 0], ["Sr", "9b", 0.1661, 0.8339, 0.3315], ["Sr", "9b", 0.1675, 0.8325, 0.8326], ["Ca", "3a", 0, 0, 0.49], ["Mn", "3a", 0, 0, 0.2496], ["Ti", "3a", 0, 0, 0.7471], ["Ti", "9b", 0.1661, 0.8339, 0.5813], ["Ti", "9b", 0.1669, 0.8331, 0.0821], ["O", "9b", 0.0821, 0.9179, 0.1683], ["O", "9b", 0.0834, 0.9166, 0.6668], ["O", "9b", 0.2496, 0.7504, 0.5004], ["O", "9b", 0.2525, 0.7475, 1.0003], ["O", "18c", 0.0007, 0.2514, 1.0002], ["O", "18c", 0.0858, 0.4187, 0.1665]], "relaxed_in": "r²SCAN+U (U = 1.7 eV on Mn and 1.4 eV on Ti)", "starting_structure": "a calculated one from the Materials Project"}, "values": {"magnetic_order": "antiferromagnetic", "kind_of_order_is_decided_in_this_method": true, "net_moment_μB_per_formula_unit": 0.0, "site_moments_μB": {"Mn": [2.58, -2.58]}, "list_of_orders": [{"order": "the ground state's order (spins opposed in all of the Mn–Mn pairs at 7.78 Å)", "energy_meV_per_magnetic_atom": -3.9}, {"order": "spins opposed in 2/3 of the Mn–Mn pairs at 7.78 Å", "energy_meV_per_magnetic_atom": -3.2}, {"order": "spins opposed in 1/3 of the Mn–Mn pairs at 7.78 Å", "energy_meV_per_magnetic_atom": -1.9}, {"order": "parallel spins", "energy_meV_per_magnetic_atom": 0}]}, "ground_state": {"method": "r²SCAN+U", "program": "dft", "energy_above_hull_meV_per_atom": 10}, "notes_on_the_results": {"notes": ["By their coarse meshes of k-points, the list's energies can be several meV off.", "Spins are opposed in all of the Mn–Mn pairs at 7.78 Å and in none at 11.00 Å. The spins form alternating (001) layers, 4.5 Å apart. With its spins parallel, the net moment is 3.00 μB per formula unit, which counts the spin outside the spheres too.", "This is the lowest state found from five collinear starts. The list's distances and energies, per Mn, are from rougher runs with fewer k-points, on the structure relaxed from parallel spins. With the full k-points, and relaxed only where that promised a gain, this state lies 3.4 meV per Mn below parallel spins. Relaxing this order promised next to no gain, so its structure is the one to which the parallel start relaxed. In rougher runs, whose k-points may differ, another magnetic order lies only 2.0 meV per Mn above the one that is given, and has a gap in r²SCAN+U that is about 0.4 eV narrower. The list leaves out the state without moments, which lies at +3276."]}}